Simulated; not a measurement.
{"formula": "La2RhAuZn", "space_group": "P2_1/m", "property": "plasma frequency and Fermi velocity", "method": {"name": "r²SCAN", "program": "The DFT code and BoltzTraP2 26.3.1", "known_error": "In our tests on 28 metals, its plasma frequencies missed the measured ones by 13% in the median and were mostly too high, most of all in the magnets Fe and FeSn, at 1.7 and 2.6 times the measured."}, "notes": ["BoltzTraP2 interpolated the bands from 1794 irreducible k-points. The sums over the Fermi surface are at 300 K, without spin–orbit coupling. The plasma frequency is Drude's, unscreened. All electrons are taken to have one mean free path λ, which isn't calculated. Correlations that make electrons heavier are left out."], "structure": {"cell": {"a": 7.785, "b": 4.226, "c": 7.738, "beta": 109.22}, "sites": [["La", "2e", 0.0412, 0.25, 0.2203], ["La", "2e", 0.6397, 0.25, 0.3652], ["Rh", "2e", 0.1081, 0.25, 0.6267], ["Au", "2e", 0.6672, 0.25, 0.8271], ["Zn", "2e", 0.3368, 0.25, 0.9509]], "relaxed_in": "r²SCAN", "starting_structure": "a calculated one from the Alexandria database"}, "values": {"plasma_frequency_eV": 2.88, "rms_fermi_velocity_1e5_m_per_s": 3.64, "resistivity_times_mean_free_path_1e-16_ohm_m2": 22.9, "lowest_plasma_frequency_eV": 2.27, "highest_plasma_frequency_eV": 3.26, "resistivity_times_mean_free_path_along_best_axis_1e-16_ohm_m2": 19.0, "resistivity_times_mean_free_path_along_worst_axis_1e-16_ohm_m2": 34.2}, "ground_state": {"method": "r²SCAN", "program": "dft", "energy_above_hull_meV_per_atom": 46, "magnetic_order": "none"}, "notes_on_the_results": {"notes": ["The plasma frequency is 3.26 eV along b, 3.03 at 7° from a and 2.27 at 7° from the normal to the ab plane, with a root mean square of 2.88. On their own k-mesh, these sums have 0.58 states per eV and atom at the Fermi level.", "The resistivity times λ is 19.0 × 10⁻¹⁶ Ω m² along b, 20.3 at 7° from a and 34.2 at 7° from the normal to the ab plane, with a harmonic mean of 22.9."]}, "run_times": {"this_property": ["r²SCAN single point with band energies, 8 runs (10 atoms, 200 k-points): from 15 s (bands at 100 k-points) to 45 s (bands at 897 k-points) on 16 vCPUs (AMD EPYC), summing to 3.6 min.", "BoltzTraP2, band interpolation and Boltzmann transport, 4 runs (10 atoms): from 3 s (6 bands, 100 irreducible k-points) to 14 s (7 bands, 1,794 irreducible k-points) on 4 vCPUs (AMD EPYC), summing to 24 s.", "Together these used 60 vCPU-minutes."]}}